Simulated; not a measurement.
{"formula": "Cs3RhCl6", "space_group": "C2/m", "property": "refractive index and optical absorption", "method": {"name": "r²SCAN+rVV10 by independent particles, moved to HSE06's gap, without excitons, local fields, phonons or spin–orbit coupling", "program": "dft", "known_error": "In our tests on 54 crystals with direct gaps over 1.2 eV, it missed the refractive index measured below the gap by 3% on average, while Abbe numbers were about a quarter too high, and absorption near the edge was often only half the measured."}, "notes": ["If this gap lies between the filled and the empty d levels of Rh, excitations within that shell can absorb light far below it.", "The onsets share the error of HSE06's gap. In our tests on 13 compounds of Ru, Rh or Os without moments, to which it gave under 2.3 eV, HSE06's gap was always wider than the measured one, by 0.35 eV on average.", "Coordinates of k are in the reciprocal axes of the conventional cell.", "The remaining notes are on the crystal's structure and ground state.", "In our tests on compounds of Rh, Ir, Pd, Pt or Au with oxygen or a halogen, the gap in r²SCAN+rVV10 was typically 30 to 50% narrower than HSE06's, which may itself be too wide."], "caution": "Some of these results are doubtful; see the notes after them.", "values": {"refractive_index_at_long_wavelengths": 1.76, "electronic_permittivity": 3.09, "refractive_index_at_589_nm": 1.79, "refractive_index_at_589_nm_by_polarisation": {"at 5° from a": 1.79, "along b": 1.79, "nearly perpendicular to the ab plane": 1.81}, "birefringence_at_long_wavelengths": 0.016, "birefringence_at_589_nm": 0.018, "abbe_number": 27, "onset_of_direct_absorption_at_1_per_μm_eV": 3.75, "onset_above_band_gap_eV": 0.13, "onset_of_direct_absorption_at_10_per_μm_eV": 5.01, "direct_absorption_at_589_nm_per_μm": 0, "efficiency_of_an_ideal_solar_cell_0.5_μm_thick_by_direct_absorption_percent": 0.4}, "structure": {"cell": {"a": 12.954, "b": 7.419, "c": 8.076, "beta": 122.36}, "sites": [["Cs", "2a", 0, 0, 0], ["Cs", "4i", 0.2351, 0, 0.737], ["Rh", "2d", 0, 0.5, 0.5], ["Cl", "4i", 0.2958, 0, 0.2329], ["Cl", "8j", 0.0451, 0.2772, 0.3415]], "relaxed_in": "r²SCAN+rVV10", "starting_structure": "a calculated one from the Open Quantum Materials Database"}, "ground_state": {"method": "r²SCAN+rVV10", "program": "dft", "energy_above_hull_meV_per_atom": 37, "magnetic_order": "none"}, "notes_on_the_results": {"notes": ["Every transition is moved up by 1.38 eV, which makes the least direct gap 3.63 eV, as in HSE06. That is also its band gap, to within 0.02 eV.", "The transition across r²SCAN+rVV10's least direct gap, at the zone-boundary point k = (1, 0, 0), is forbidden or nearly so: its Kane energy 2|p|²/m is under 0.01 eV. The first transition at that point whose mean Kane energy is 1 eV or more lies 1.51 eV higher.", "The polarisations' onsets lie close together: their spread, from where one reaches 1 per μm to where all do, is 0.01 eV.", "Up to 11 eV, the mean ε₂, smoothed by 0.1 eV, has peaks of 0.18 at 3.9 eV, 4.9 at 5.3 eV, 6.4 at 6.7 eV and 2.4 at 9.2 eV.", "Spin–orbit coupling, which is left out, narrows the band gap by 0.06 eV, and may move the onsets by as much.", "The remaining notes are on the crystal's structure and ground state.", "Another structure of this formula, one built by analogy with a form of K₃RhCl₆, in space group P2_1/c, lies 32 meV per atom below the crystal."]}, "run_times": {"this_property": ["HSE06 single point with band energies (10 atoms, 3×3×3 k-mesh, bands at 5 k-points): 10 s on 16 vCPUs (AMD EPYC).", "r²SCAN+rVV10 single point with independent-particle optics (10 atoms, 48 k-points, 24-point k-mesh for the optics, 105 bands, k·p interpolation between the k-points): 85 s on 4 vCPUs (Intel Xeon).", "r²SCAN+rVV10 single point with independent-particle optics (10 atoms, 48 k-points, 1 k-point for the optics, 26 empty bands): 61 s on 4 vCPUs (Intel Xeon).", "Together these used 12 vCPU-minutes."]}}